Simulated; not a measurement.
{"title": "H₂O breaking the Si–N back bond of (*N)₂SiF₂, on β-Si₃N₄(0001) with 6.0 NH₂ and 6.0 NH per nm² (after 1 HF)", "sort": "cleavage of a back bond", "process": "chemical etching, by neutral molecules or atoms in a vacuum, with no ions, light or solvent", "equation": "(*N)₂SiF₂ + H₂O(g) → (*N)SiF₂(OH) + *NH", "notation": "A star marks an atom that is bound to the rest of the solid, a dot a dangling bond, and (g) one molecule or atom in the gas.", "surface": "β-Si₃N₄(0001) with 6.0 NH₂ and 6.0 NH per nm². On the reacting Si atom, F took the place of NH₂. The surface had already been through (*N)₂(*NH)SiF + HF(g) → (*N)₂SiF₂···*NH₂. Each earlier step gave the lowest such product that a search found, whatever its barrier. The reacting atom also has a dative bond to *NH₂, which the step's equation leaves out.", "molecules": ["H₂O, water"], "series": [{"series": "A molecule breaks one of a surface atom's bonds (the proton's relay: none; the surface: β-Si₃N₄(0001) with 6.0 NH₂ and 6.0 NH per nm²; the site: 1; the bond: to *N (a back bond); the atom's end groups: F₂; the atom's bonds to the solid: 2; the earlier steps: 1 × HF)", "what_changes": "the etchant", "here": "H₂O"}, {"series": "A molecule breaks one of a surface atom's bonds (the etchant: H₂O; the surface: β-Si₃N₄(0001) with 6.0 NH₂ and 6.0 NH per nm²; the site: 1; the bond: to *N (a back bond); the atom's end groups: F₂; the atom's bonds to the solid: 2; the earlier steps: 1 × HF)", "what_changes": "the proton's relay", "here": "none"}, {"series": "A molecule breaks one of a surface atom's bonds (the etchant: H₂O; the proton's relay: none; the surface: β-Si₃N₄(0001) with 6.0 NH₂ and 6.0 NH per nm²; the site: 1; the bond: to *N (a back bond); the atom's end groups: F₂; the atom's bonds to the solid: 2; the earlier steps: 1 × HF)", "what_changes": "the reacting element", "here": "Si"}, {"series": "A molecule breaks one of a surface atom's bonds (the etchant: H₂O; the proton's relay: none; the atom's end groups: F₂; the atom's bonds to the solid: 2; the earlier steps: 1 × HF; the kind of bond: one to the solid)", "what_changes": "the surface and its site, and where an atom has unlike bonds the one that breaks", "here": "β-Si₃N₄(0001) with 6.0 NH₂ and 6.0 NH per nm²; site 1; (*N)₂SiF₂; bond to *N (a back bond)"}, {"series": "A molecule breaks one of a surface atom's bonds (the etchant: H₂O; the proton's relay: none; the surface: β-Si₃N₄(0001) with 6.0 NH₂ and 6.0 NH per nm²; the site: 1; the atom's end groups at first: F; the kind of bond: one to the solid; the earlier steps' gas: HF)", "what_changes": "the number of earlier steps on that atom, and where an atom has unlike bonds the one that breaks", "here": "1, (*N)₂SiF₂, bond to *N (a back bond)"}], "method": {"slab": "The slab was cut from the bulk crystal, with five atomic planes. Its lowest layers are held at the bulk's places, and their cut bonds are capped with H. Its top was annealed with the learned potential PET-MAD-S 1.6, and r²SCAN+rVV10 then chose among several forms. For this record DFT relaxed all but the 60 held atoms of the slab's 159 (Si₄₅N₆₈H₄₄F₂), in a periodic cell of 13.16 by 13.16 Å at 120° (1.50 nm²) that is 25 Å high.", "dft": "Plane-wave PAW DFT in our DFT code, with a cutoff of 570 eV (around which the plane waves fade out), the Γ point alone, Gaussian smearing of 0.01 eV and a dipole correction. Each gas is one molecule in a box, at the same cutoff. Structures were converged on r²SCAN+rVV10's own forces, to 0.03 eV/Å unless a doubt says otherwise, by our optimiser, in which a learned potential only chooses the next point. Each energy is then a single point with a search for lower electronic states, magnetic ones included. The values in HSE06-D3(BJ), rev-vdW-DF2, RPBE and ωB97M-V are such single points on r²SCAN+rVV10's structures, and not those methods' own minima or saddles. RPBE has no dispersion term, so can put a state that dispersion binds, as it does a large adsorbed molecule, far too high. VASP 6.6.1 repeated r²SCAN+rVV10's single points, with its own PAW datasets and a cutoff of 600 eV.", "search": "Paths were searched with the potential PET-MAD (PET-MAD-S 1.6, learned from r²SCAN without spin), with D3(BJ) added. From 2 choices of reacting atoms it relaxed 159 poses with the bonds half made, tried to climb from 9 of them to saddles, and drove the bonds from 16 other starts, and found 23 paths, repeats included. 4 of the lowest paths were then tried in DFT. The record gives one that runs downhill from the gas if there is one, and otherwise the lowest, preferring those without side reactions. Each saddle has a negative curvature in DFT, and was followed down on both sides. A lower path, or another reaction altogether, may exist. Any barrier between the gas and the path's start wasn't searched for in DFT. Beside those counts, a second search from 24 new starts, with another learned potential, offered DFT one further path. The lowest product was also sought by a second search, from new starts. Adsorbed forms were then sought again, by 114 relaxations on PET-MAD, this time also keeping those in which a proton passes to a base. DFT relaxed none of the new forms.", "zero_point_terms": "They are harmonic, from the vibrations of 13 atoms at and around the reacting bonds, with all the others held.", "warnings": "The optimiser's points go through the program's interface for dynamics, which can warn of a trajectory's energy whenever the search jumps to an unrelated structure. A real change of electronic state at a given structure shows against its single point, and is then listed as a doubt."}, "known_errors": ["Where 17 saddles from the same search were set against experiments, mostly for small molecules on silicon and metals, r²SCAN+rVV10's energy from the gas was off by 0.38 eV on average (70% of their mean size), and too low in 16. Against seven measured activation energies of eliminations from silanes, halodisilanes and germanes in the gas, r²SCAN+rVV10 with zero-point terms was off by 0.18 eV on average (8%), and missed our mark on the changes between like reactions (0.28 eV off, or about 100% of their mean size). On those molecules ωB97M-V (7%) and CCSD(T) (5%) met our marks. The highest step of one atom's removal didn't predict the measured activation energies of eight whole etches of Si and SiO₂, and missed our mark. Three of those, all by halogens or their atoms, had a stage for which no path to a stable product was found, and the other five were off by 0.8 eV on average (about 80%).", "In a random 44 steps with a whole barrier, a harder search from another seed moved that by a mean 0.04 eV (3%), and lowered no highest saddle by over 0.05 eV, but in two it found only a barrier 0.3 or 0.5 eV (5 or 48%) higher. Of eight with a partial or stray path, it lowered one by 1.05 eV (75% of those barriers' mean). Of 11 with no barrier, it gave a saddle in one. ", "Energies are electronic ones, extrapolated to no smearing, with no zero-point, thermal or entropy terms and no spin–orbit coupling. They hold for this slab and coverage, and the slab's size wasn't varied for this case.", "A lower adsorbed form may still lie nearby. ", "A surface that earlier steps prepared may not be in its lowest form. "], "doubts": ["The crystal's own narrow channels run straight through the slab, to its held back.", "Some of these results are doubtful; see the notes after them."], "reacting_bonds": {"mechanism_searched": "The reacting Si atom gains OH, and the N atom from which it parts gains H.", "site_and_mechanism": "directly", "bonds_to_form": ["Si85–O160", "N79–H161"], "bonds_to_break": ["O160–H161", "Si85–N79"]}, "outcome": "One saddle was found on the path.", "values": [{"quantity": "barrier", "definition": "The energy of the saddle less that of the adsorbed complex. The path itself starts 0.51 eV above the latter, and no barrier between those two was calculated.", "eV": {"r²SCAN+rVV10": 1.01, "HSE06-D3(BJ)": 1.09, "rev-vdW-DF2": 1.0, "RPBE": 1.35, "ωB97M-V": 1.14, "r²SCAN+rVV10 in VASP": 1.01}, "agreement": "The slab's 4 methods with dispersion span 0.14 eV, or 14% of r²SCAN+rVV10's value.", "zero_point_term_to_add_eV": {"r²SCAN+rVV10": -0.06}}, {"quantity": "saddle's energy from the gas", "definition": "The energy of the saddle less that of the reactants apart. It's negative where the saddle lies below the gas's level.", "eV": {"r²SCAN+rVV10": 0.39, "HSE06-D3(BJ)": 0.54, "rev-vdW-DF2": 0.46, "RPBE": 1.2, "ωB97M-V": 0.58, "r²SCAN+rVV10 in VASP": 0.38}, "agreement": "The slab's 4 methods with dispersion agree on the sign, and span 0.19 eV, or 49% of r²SCAN+rVV10's value. RPBE, without dispersion, has the same sign as r²SCAN+rVV10.", "zero_point_term_to_add_eV": {"r²SCAN+rVV10": 0.04}}, {"quantity": "reverse barrier", "definition": "The energy of the saddle less that of the path's end.", "eV": {"r²SCAN+rVV10": 1.07, "HSE06-D3(BJ)": 1.08, "rev-vdW-DF2": 1.03, "RPBE": 1.31, "ωB97M-V": 1.18, "r²SCAN+rVV10 in VASP": 1.06}, "agreement": "The slab's 4 methods with dispersion span 0.15 eV, or 14% of r²SCAN+rVV10's value.", "zero_point_term_to_add_eV": {"r²SCAN+rVV10": -0.08}}, {"quantity": "adsorption energy", "definition": "The energy of the adsorbed complex less that of the reactants apart. It's negative where the gas binds, before it reacts. Only places near the reacting sites were searched.", "eV": {"r²SCAN+rVV10": -0.62, "HSE06-D3(BJ)": -0.55, "rev-vdW-DF2": -0.54, "RPBE": -0.15, "ωB97M-V": -0.56, "r²SCAN+rVV10 in VASP": -0.63}, "agreement": "The slab's 4 methods with dispersion agree on the sign, and span 0.08 eV, or 13% of r²SCAN+rVV10's value. RPBE, without dispersion, has the same sign as r²SCAN+rVV10.", "zero_point_term_to_add_eV": {"r²SCAN+rVV10": 0.1}}, {"quantity": "reaction energy", "definition": "The energy of the path's end less that of the reactants apart. It's negative where the step releases energy. The product is the minimum in which this path ends, and may not be the lowest.", "eV": {"r²SCAN+rVV10": -0.68, "HSE06-D3(BJ)": -0.54, "rev-vdW-DF2": -0.58, "RPBE": -0.11, "ωB97M-V": -0.61, "r²SCAN+rVV10 in VASP": -0.68}, "agreement": "The slab's 4 methods with dispersion agree on the sign, and span 0.14 eV, or 21% of r²SCAN+rVV10's value. RPBE, without dispersion, has the same sign as r²SCAN+rVV10.", "zero_point_term_to_add_eV": {"r²SCAN+rVV10": 0.12}}, {"quantity": "reaction energy to the lowest product found", "definition": "The same equation's energy, to the lowest product of a separate search over sites and conformers, which a learned potential proposed and DFT relaxed. No path to that product was calculated. This case's series take this value. Its route or site: directly. In it N79 is bonded to H161, Si43 and Si67; Si85 is bonded to F157, F158, O160 and N94; O160 is bonded to H162 and Si85; H161 is bonded to N79. The lowest product also has Si85–N99 parted, which its energy includes.", "eV": {"r²SCAN+rVV10": -1.3, "HSE06-D3(BJ)": -1.12, "rev-vdW-DF2": -1.16, "RPBE": -0.98, "ωB97M-V": -1.25, "r²SCAN+rVV10 in VASP": -1.3}, "agreement": "The slab's 4 methods with dispersion agree on the sign, and span 0.18 eV, or 14% of r²SCAN+rVV10's value. RPBE, without dispersion, has the same sign as r²SCAN+rVV10."}], "rate_constants": {"about": "log₁₀ of rates in s⁻¹ over one saddle at one site, by harmonic transition-state theory. Each takes its method's energies, and r²SCAN+rVV10's quantum vibrations of the atoms that the zero-point terms cover, with those under 50 cm⁻¹ raised to that. The spread is that of the methods with dispersion. It isn't the whole error, since tunnelling, other paths, anharmonic motion and the other atoms' entropy are left out. None is given where a barrier is too low for the theory, or from a molecule that the method binds by under 3kT. They haven't been checked against measurements, and aren't rates of growth or etching.", "tables": [{"of": "From the gas over the saddle. It's for a free site and an ideal gas at 1 Torr, and holds while adsorbed molecules mostly desorb again. None is given where they would mostly fill the site.", "rates": [{"celsius": 25, "log10_per_second": {"r²SCAN+rVV10": -5.2, "HSE06-D3(BJ)": -7.7, "rev-vdW-DF2": -6.3, "RPBE": -18.9, "ωB97M-V": -8.4}, "spread_in_decades": 3.2}, {"celsius": 250, "log10_per_second": {"r²SCAN+rVV10": -2.4, "HSE06-D3(BJ)": -3.8, "rev-vdW-DF2": -3.0, "RPBE": -10.2, "ωB97M-V": -4.2}, "spread_in_decades": 1.8}, {"celsius": 600, "log10_per_second": {"r²SCAN+rVV10": -0.8, "HSE06-D3(BJ)": -1.7, "rev-vdW-DF2": -1.2, "RPBE": -5.5, "ωB97M-V": -1.9}, "spread_in_decades": 1.1}]}, {"of": "From the adsorbed complex over the saddle. The molecule can desorb instead, so this doesn't rank gases by how readily they react.", "rates": [{"celsius": 25, "log10_per_second": {"r²SCAN+rVV10": -4.0, "HSE06-D3(BJ)": -5.4, "rev-vdW-DF2": -3.8, "RPBE": null, "ωB97M-V": -6.2}, "spread_in_decades": 2.4}, {"celsius": 250, "log10_per_second": {"r²SCAN+rVV10": 2.8, "HSE06-D3(BJ)": 1.9, "rev-vdW-DF2": 2.9, "RPBE": null, "ωB97M-V": 1.5}, "spread_in_decades": 1.4}, {"celsius": 600, "log10_per_second": {"r²SCAN+rVV10": 6.3, "HSE06-D3(BJ)": 5.8, "rev-vdW-DF2": 6.4, "RPBE": null, "ωB97M-V": 5.5}, "spread_in_decades": 0.9}]}, {"of": "Backwards from the path's end over the saddle.", "rates": [{"celsius": 25, "log10_per_second": {"r²SCAN+rVV10": -4.5, "HSE06-D3(BJ)": -4.7, "rev-vdW-DF2": -3.9, "RPBE": -8.7, "ωB97M-V": -6.5}, "spread_in_decades": 2.6}, {"celsius": 250, "log10_per_second": {"r²SCAN+rVV10": 2.7, "HSE06-D3(BJ)": 2.6, "rev-vdW-DF2": 3.0, "RPBE": 0.3, "ωB97M-V": 1.5}, "spread_in_decades": 1.5}, {"celsius": 600, "log10_per_second": {"r²SCAN+rVV10": 6.4, "HSE06-D3(BJ)": 6.4, "rev-vdW-DF2": 6.6, "RPBE": 5.0, "ωB97M-V": 5.8}, "spread_in_decades": 0.8}]}]}, "states": {"about": "All of these are r²SCAN+rVV10's, unless a key names another method. An atom's number is its place in the cell, and a bonded neighbour is any atom within about 1.3 times the sum of the covalent radii, which at a saddle can be a mere contact. Energies count from the surface before the step, with any arriving gas far away. An imaginary wavenumber is from DFT's curvature along a direction that the optimiser's model gave, so its size is a lower limit. Stiff vibrations are the harmonic ones above 1300 cm⁻¹, of the atoms around the reacting bonds alone. A slab's gap and edges are those of the whole thin slab at its k-points, surface states and underside included, so they aren't the material's own. Where a molecule has no bound empty level, its LUMO is a state of its box. The dipole is the whole cell's, and is positive where its positive end is on top.", "in_order": [{"state": "the surface before the step", "is": "a minimum", "lengths_Å": {"Si85–N79": 1.83}, "stiff_vibrations_per_cm": [1310, 1628, 2921, 3138], "bonded_neighbours_Å": {"N79": "Si67 1.73, Si43 1.73, Si85 1.83", "Si85": "F157 1.67, F158 1.70, N94 1.73, N79 1.83, N99 1.89"}, "bader_charges_e": {"N79": -2.38, "Si85": 3.28}, "gap_eV": {"r²SCAN+rVV10": 3.89, "HSE06-D3(BJ)": 4.43}, "band_edges_from_the_vacuum_eV": {"r²SCAN+rVV10": {"highest_filled": -4.59, "lowest_empty": -0.7}, "HSE06-D3(BJ)": {"highest_filled": -5.19, "lowest_empty": -0.77}}, "dipole_e_Å": 0.47}, {"state": "the arriving gas", "is": "a molecule of H₂O", "lengths_Å": {"O160–H161": 0.96}, "stiff_vibrations_per_cm": [1643, 3811, 3912], "bonded_neighbours_Å": {"O160": "H161 0.96, H162 0.96", "H161": "O160 0.96"}, "bader_charges_e": {"O160": -1.14, "H161": 0.57}, "homo_lumo_gap_eV": {"r²SCAN+rVV10": 7.22, "HSE06-D3(BJ)": 7.97}}, {"state": "the adsorbed complex", "is": "a minimum off the path, the lowest that was found with the gas whole, which may lie at another site", "energy_eV": -0.62, "lengths_Å": {"O160–H161": 0.97, "H161–F158": 1.75, "O160–H146": 2.02}, "stiff_vibrations_per_cm": [1318, 1621, 1662, 2816, 3104, 3596, 3757], "bonded_neighbours_Å": {"H146": "N140 1.02", "F158": "Si85 1.76", "O160": "H162 0.97, H161 0.97", "H161": "O160 0.97"}, "bader_charges_e": {"H146": 0.46, "F158": -0.87, "O160": -1.22, "H161": 0.63, "sum over the atoms from the gas": -0.02}, "gap_eV": {"r²SCAN+rVV10": 3.97, "HSE06-D3(BJ)": 4.52}, "dipole_e_Å": 0.27}, {"state": "the path's start", "is": "a minimum", "energy_eV": -0.11, "lengths_Å": {"Si85–O160": 1.98, "N79–H161": 2.66, "O160–H161": 0.97, "Si85–N79": 1.96}}, {"state": "the saddle", "is": "a saddle", "energy_eV": 0.39, "lengths_Å": {"Si85–O160": 1.83, "N79–H161": 1.46, "O160–H161": 1.12, "Si85–N79": 2.38}, "angles_deg": {"H161–O160–Si85": 84, "N79–Si85–O160": 69, "O160–H161–N79": 141, "Si85–N79–H161": 58}, "imaginary_wavenumber_per_cm": 743, "stiff_vibrations_per_cm": [1656, 1714, 1746, 2964, 3080, 3234], "bonded_neighbours_Å": {"N79": "Si67 1.71, Si43 1.72, Si85 2.38", "Si85": "F158 1.65, F157 1.66, N94 1.77, N99 1.90, N79 2.38, O160 1.83", "O160": "H162 1.01, H161 1.12, Si85 1.83", "H161": "O160 1.12"}, "bader_charges_e": {"N79": -2.24, "Si85": 3.28, "O160": -1.37, "H161": 0.57, "sum over the atoms from the gas": -0.19}, "gap_eV": {"r²SCAN+rVV10": 3.95, "HSE06-D3(BJ)": 4.46}, "dipole_e_Å": 0.44}, {"state": "the path's end", "is": "a minimum", "energy_eV": -0.68, "lengths_Å": {"Si85–O160": 1.66, "N79–H161": 1.02, "O160–H161": 1.96, "Si85–N79": 3.11}, "stiff_vibrations_per_cm": [1640, 3135, 3323, 3364, 3467], "bonded_neighbours_Å": {"N79": "H161 1.02, Si43 1.70, Si67 1.71", "Si85": "F158 1.62, F157 1.66, O160 1.66, N94 1.76, N99 2.08", "O160": "H162 0.98, Si85 1.66", "H161": "N79 1.02"}, "bader_charges_e": {"N79": -2.04, "Si85": 3.3, "O160": -1.48, "H161": 0.42, "sum over the atoms from the gas": -0.44}, "gap_eV": {"r²SCAN+rVV10": 4.1, "HSE06-D3(BJ)": 4.62}, "dipole_e_Å": 0.25}]}, "structures": {"about": "Positions in Å of the reacting groups and the atoms that hold them, with the vacuum along +z. The minima and saddles are r²SCAN+rVV10's. The slab is periodic in its plane, so two bonded atoms may be printed a cell apart.", "the path's start": "Si43 1.51 2.18 10.17; Si67 2.66 -0.16 11.57; N79 1.85 1.35 11.66; Si85 1.46 2.09 13.43; N94 2.17 3.72 13.13; N99 -0.31 2.59 12.99; F157 2.74 1.25 14.10; F158 0.99 2.47 15.02; O160 0.49 0.41 13.80; H161 -0.09 0.18 13.06; H162 1.27 -0.28 13.62", "the saddle": "Si43 1.50 2.17 10.16; Si67 2.69 -0.19 11.54; N79 1.81 1.28 11.60; Si85 1.36 2.24 13.73; N94 2.12 3.76 13.26; N99 -0.36 2.70 13.05; F157 2.67 1.44 14.34; F158 0.78 2.56 15.24; O160 0.53 0.61 13.57; H161 0.78 0.73 12.48; H162 1.21 -0.13 13.69", "the path's end": "Si43 1.50 2.20 10.11; Si67 2.71 -0.26 11.51; N79 1.90 1.24 11.45; Si85 1.34 2.48 14.26; N94 2.06 3.81 13.36; N99 -0.41 2.74 13.17; F157 2.76 2.09 15.05; F158 0.56 3.00 15.57; O160 0.86 0.90 14.09; H161 1.21 1.26 12.19; H162 1.50 0.18 13.94"}, "notes_on_the_results": {"doubts": ["The path's start lies 0.51 eV above the adsorbed complex. No path up to it was converged, so a higher saddle may lie there."]}, "run_times": ["r²SCAN+rVV10 relaxation in our DFT code, with the learned potential PET-MAD choosing the steps, 13 runs (157 to 162 atoms): 32 to 171 s each on 16 vCPUs (AMD EPYC, Intel Xeon).", "r²SCAN+rVV10 single point in our DFT code, with a search for lower electronic states, 16 runs (157 to 162 atoms): 48 to 190 s each on 16 vCPUs (AMD EPYC, Intel Xeon).", "search for the lowest product with the learned potential PET-MAD and D3(BJ), 4 runs (159 to 162 atoms): 510 to 821 s each on 16 vCPUs (AMD EPYC, Intel Xeon).", "r²SCAN+rVV10 relaxation of a molecule in our DFT code, with the learned potential PET-MAD choosing the steps, 2 runs (2 to 3 atoms): 11 to 12 s each on 8 vCPUs (AMD EPYC).", "r²SCAN+rVV10 single point of a molecule in our DFT code, with a search for lower electronic states, 2 runs (2 to 3 atoms): 12 to 17 s each on 8 vCPUs (AMD EPYC).", "relaxations with the learned potential PET-MAD and D3(BJ) (159 atoms): 1,196 s on 8 vCPUs (AMD EPYC).", "search for the step's paths with the learned potential PET-MAD and D3(BJ) (162 atoms): 3,767 s on 16 vCPUs (Intel Xeon).", "starts for a second search with the learned potential PET-MAD and D3(BJ) (162 atoms): 485 s on 8 vCPUs (AMD EPYC).", "searches for saddles and their ends with a learned potential, and not DFT (162 atoms): 63 s on one shared H100.", "single points on a second search's paths with the learned potential PET-MAD and D3(BJ) (162 atoms): 102 s on 4 vCPUs (AMD EPYC).", "r²SCAN+rVV10 search for saddles and their ends in our DFT code, with the learned potential PET-MAD choosing the steps (162 atoms): 1,015 s on 16 vCPUs (AMD EPYC).", "first guesses at the step's saddles with the learned potential PET-MAD and D3(BJ) (162 atoms): 379 s on 16 vCPUs (Intel Xeon).", "relaxations with a learned potential, and not DFT (162 atoms): 80 s on one shared H100.", "checks of the proposed structures with the learned potential PET-MAD and D3(BJ) (162 atoms): 24 s on 8 vCPUs (AMD EPYC).", "rev-vdW-DF2 single point in our DFT code, with a search for lower electronic states, 2 runs (159 to 162 atoms): 32 to 81 s each on 16 vCPUs (AMD EPYC, Intel Xeon).", "RPBE single point in our DFT code, with a search for lower electronic states, 2 runs (159 to 162 atoms): 24 to 30 s each on 16 vCPUs (AMD EPYC).", "HSE06-D3(BJ) single point in our DFT code, with a search for lower electronic states (162 atoms): 292 s on 16 vCPUs (Intel Xeon).", "ωB97M-V single point in our DFT code, with a search for lower electronic states (162 atoms): 972 s on 16 vCPUs (Intel Xeon).", "rev-vdW-DF2 single point of a molecule in our DFT code, with a search for lower electronic states (3 atoms): 13 s on 8 vCPUs (AMD EPYC).", "RPBE single point of a molecule in our DFT code, with a search for lower electronic states (3 atoms): 6 s on 8 vCPUs (AMD EPYC).", "HSE06-D3(BJ) single point of a molecule in our DFT code, with a search for lower electronic states (3 atoms): 12 s on 8 vCPUs (AMD EPYC).", "ωB97M-V single point of a molecule in our DFT code, with a search for lower electronic states (3 atoms): 32 s on 8 vCPUs (AMD EPYC).", "HSE06-D3(BJ) single point in our DFT code, with a search for lower electronic states (159 atoms): 19 s on one H200.", "ωB97M-V single point in our DFT code, with a search for lower electronic states (159 atoms): 28 s on one H200.", "rev-vdW-DF2 single points on 3 structures in our DFT code, with a search for lower electronic states (162 atoms): 201 s on 16 vCPUs (AMD EPYC).", "RPBE single points on 3 structures in our DFT code, with a search for lower electronic states (162 atoms): 103 s on 16 vCPUs (AMD EPYC).", "HSE06-D3(BJ) single points on 3 structures in our DFT code, with a search for lower electronic states (162 atoms): 52 s on one H200.", "ωB97M-V single points on 3 structures in our DFT code, with a search for lower electronic states (162 atoms): 77 s on one H200.", "r²SCAN+rVV10 force constants by finite differences in our DFT code, 4 runs (159 to 162 atoms): 392 to 1,443 s each on 16 vCPUs (AMD EPYC, Intel Xeon).", "r²SCAN+rVV10 force constants by finite differences in our DFT code (3 atoms): 34 s on 8 vCPUs (AMD EPYC).", "search for adsorbed complexes with the learned potential PET-MAD and D3(BJ) (162 atoms): 1,208 s on 16 vCPUs (Intel Xeon)."]}